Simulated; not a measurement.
{"formula": "TaO2", "space_group": "Pbca", "property": "lattice thermal conductivity", "of": {"temperature_K": 300}, "method": {"name": "the phonons' Boltzmann equation with three-phonon, four-phonon and isotope scattering but none by electrons, and wave-like tunnelling between branches, on forces from r²SCAN", "program": "The DFT code, phono3py 4.13 and FourPhonon 1.3, with our own scripts for the force constants", "known_error": "In our test of r²SCAN near 300 K on 44 crystals that are bonded in three dimensions, it lay typically 13% above single crystals' measured values and 50% above polycrystals', and one in ten was off by a factor of 2. None of those was a metal or a magnet, or held hydrogen."}, "notes": ["The conductivity is a mean over directions, for the perfect lattice as it is at 0 K, whether or not that survives to this temperature.", "The force constants were fitted to the forces in 58 randomly displaced supercells, without the long-range forces of Born charges, which need a gap.", "In r²SCAN the crystal has no gap, or one of under 0.1 eV. Heat that electrons carry, which is most of a good metal's, is left out, and so is their scattering of phonons. In our test, InAs, InSb and black phosphorus, whose calculated gaps are under 0.1 eV, came within 13% of their measured conductivities. Cu, TiC and θ-TaN came within 15% of the lattice's part in published calculations that have that scattering, but W was 4 times as high. Al was about 2 to 3.5 times as high as published even without it. TiN, HfN, TaC and NbC, which were checked for their high values, were 4 to 9 times as high as published lattice parts.", "The strongest bonds set the cubic forces' share, which says little of a loosely held atom.", "The carriers' medians are weighted by the heat that each mode carries, and that of the free path needn't be the product of the other two. These medians follow whichever modes still carry the heat, so more scattering can raise them.", "Branches are counted from the lowest at each wavevector.", "The phonons' mesh has 245 wavevectors, and a listed mode's share of the heat is that of all its equivalent wavevectors together. The modes nearest Γ also stand for the longer waves that the mesh misses, so their shares, and those of the lowest frequencies, depend on the mesh.", "Tunnelling between branches is in the conductivity, and is left out of the shares of the heat and of the medians.", "The grains' walls are taken to scatter every phonon. The values by axis within one grain have the bulk crystal's tunnelling.", "The heat capacity and the diffusivity too are the vibrations' alone.", "The supercells' electrons are smeared by 0.2 eV, which weakens any anomaly that comes from the Fermi surface.", "Wavevectors q are in the reciprocal axes of the conventional cell.", "The values leave out spin–orbit coupling."], "caution": "The crystal's structure or ground state is in some doubt; see the notes after the results.", "structure": {"cell": {"a": 5.293, "b": 9.224, "c": 5.696}, "sites": [["Ta", "8c", 0.0934, 0.1207, 0.111], ["O", "8c", 0.0707, 0.7417, 0.1083], ["O", "8c", 0.2543, 0.5027, 0.3606]], "relaxed_in": "r²SCAN", "starting_structure": "a guess, made by putting other elements into another crystal's structure, and relaxing or resizing it with learned potentials"}, "values": {"conductivity_W_per_m_K": 10, "conductivity_by_axis_W_per_m_K": {"a": 10, "b": 10, "c": 11}, "isotopically_pure_conductivity_W_per_m_K": 10, "conductivity_in_100_nm_grains_W_per_m_K": 6.5, "conductivity_by_axis_within_one_100_nm_grain_W_per_m_K": {"a": 6.3, "b": 6.5, "c": 6.7}, "frequency_below_which_heat_is_carried_in_100_nm_grains_cm-1": {"50%": 87, "90%": 291}, "percent_of_heat_by_the_lowest_three_branches_in_100_nm_grains": 49, "lattice_thermal_diffusivity_mm2_per_s": 3.8, "isochoric_heat_capacity_MJ_per_m3_K": 2.73, "heat_carriers": {"median_free_path_nm": 53, "median_speed_km_per_s": 2.7, "median_lifetime_ps": 17, "percent_of_heat_capacity_that_carries_half_the_heat": 1.1}, "frequency_below_which_heat_is_carried_cm-1": {"50%": 66, "90%": 196}, "percent_of_heat_by_frequency_cm-1": {"0 to 50": 37, "50 to 100": 37, "100 to 150": 12, "150 to 200": 5, "200 to 250": 2, "250 to 300": 2, "300 to 350": 3, "over 350": 3}, "percent_of_heat_by_branch": {"1": 25, "2": 16, "3": 25, "4": 4, "5": 3, "6": 2, "7 to 72": 24}, "modes_that_carry_the_most_heat": [{"branch": 3, "at": "q = (1/7, 0, 0)", "equivalent_wavevectors": 2, "frequency_cm-1": 47, "speed_km_per_s": 5.0, "lifetime_ps": 77, "percent_of_heat": 4.8}, {"branch": 3, "at": "q = (0, 1/5, 0)", "equivalent_wavevectors": 2, "frequency_cm-1": 38, "speed_km_per_s": 5.1, "lifetime_ps": 76, "percent_of_heat": 3.7}, {"branch": 3, "at": "q = (0, 0, 1/7)", "equivalent_wavevectors": 2, "frequency_cm-1": 49, "speed_km_per_s": 5.4, "lifetime_ps": 56, "percent_of_heat": 3.6}, {"branch": 1, "at": "q = (0, 1/5, 1/7)", "equivalent_wavevectors": 4, "frequency_cm-1": 31, "speed_km_per_s": 2.7, "lifetime_ps": 110, "percent_of_heat": 3.0}, {"branch": 1, "at": "q = (1/7, 1/5, 1/7)", "equivalent_wavevectors": 8, "frequency_cm-1": 39, "speed_km_per_s": 3.3, "lifetime_ps": 34, "percent_of_heat": 2.6}, {"branch": 3, "at": "q = (1/7, 0, 1/7)", "equivalent_wavevectors": 4, "frequency_cm-1": 66, "speed_km_per_s": 5.1, "lifetime_ps": 24, "percent_of_heat": 2.4}, {"branch": 3, "at": "q = (1/7, 1/5, 1/7)", "equivalent_wavevectors": 8, "frequency_cm-1": 83, "speed_km_per_s": 5.1, "lifetime_ps": 12, "percent_of_heat": 2.2}, {"branch": 1, "at": "q = (1/7, 0, 1/7)", "equivalent_wavevectors": 4, "frequency_cm-1": 36, "speed_km_per_s": 2.8, "lifetime_ps": 70, "percent_of_heat": 2.1}], "heat_capacity_weighted_anharmonic_linewidth_percent_of_frequency": 1.4, "cubic_forces_at_classical_thermal_displacements_percent_of_harmonic": 15, "four_phonon_percent_of_heat_carrying_phonons_scattering": 2, "tunnelling_percent_of_conductivity": 3}, "ground_state": {"method": "r²SCAN", "program": "dft", "energy_above_hull_meV_per_atom": 50, "magnetic_order": "none"}, "notes_on_the_results": {"notes": ["The conductivity would be 2% higher without four-phonon scattering, and unchanged in the relaxation-time approximation.", "Our own correction for the longest sound waves, which phono3py's mesh samples poorly, gives 15% of the conductivity.", "Tunnelling isn't calculated again for the mean values without four-phonon scattering, with one isotope of each element and in grains, but is held at 0.33 W/(m K).", "By the fitted force constants, the lowest optical mode at Γ is 99 cm⁻¹, with 94% of its kinetic energy on Ta; and the lowest mode of the waves that double the cell, at q = (0, 1/2, 0), is 65 cm⁻¹, moving the atoms mostly along a, with 87% of its kinetic energy on Ta and 13% on O.", "A separate calculation of its harmonic spectrum, by frozen waves, found no imaginary mode at its own wavevectors.", "The remaining notes are on the crystal's structure and ground state.", "Another structure of this formula, in space group I4_1/a, lies 11 meV per atom below the crystal.", "The ground state's bands, in r²SCAN, touch or overlap only slightly, and that functional can close a real gap.", "Spin–orbit coupling takes the ground state's density of states at the Fermi level from 0.05 to 0.01 per eV per atom."]}, "run_times": {"this_property": ["Drawing of randomly displaced supercells: 2 s on 4 vCPUs (AMD EPYC).", "r²SCAN single point, 62 runs: from 30 s (72 atoms, 24 k-points) to 3.5 min (120 atoms, 48 k-points) on 16 vCPUs (AMD EPYC), summing to 78 min.", "phono3py and FourPhonon, phonon Boltzmann transport with three-phonon scattering and randomly sampled four-phonon processes, after a fit of force constants to given forces (24 atoms, 245 three-phonon q-points): 5.4 min on 16 vCPUs (AMD EPYC).", "Together these used 22 vCPU-hours."]}}